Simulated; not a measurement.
{"formula": "Cu2NiSn", "space_group": "Pmmn", "property": "orbital make-up of the electronic states", "method": {"name": "r²SCAN, with Löwdin's projections of the states", "program": "our DFT code", "known_error": "In our tests on 61 crystals, our DFT code and VASP agreed within 0.05 eV on a centre and 1 point on a share nine times in ten, but another choice of orbitals often changes a share by 10 to 60% of itself, and typically moves a centre by 0.1 eV, or by 0.3 for an early metal's d and 0.7 for a metal's p."}, "notes": ["Our DFT code projects the states on free atoms' orbitals, made orthogonal by Löwdin's method, and our own script averages over energy, so counts and shares are approximate.", "A shell's centre is the mean energy of the middle 80% of its filled states, over all its element's atoms, and its marks are the means around their 10% and 90% points. Its count includes its share of the bonds, so a formally empty shell has one too.", "Energies are from the Fermi level, and states are counted down to −12 eV, or −17 for Sn 5s and Sn 5p. A shell may have gaps between its marks, so its centre is a mean and needn't be a level. Weight in a distant band can pull a mark far out, and the centre too.", "Densities of states are of both spins, and are converged to about 5%, except beside narrow peaks and in dips. Those at the Fermi level are averaged over about 0.1 eV, so beside a steep edge they take in its tail.", "The rest of the states lies in shells that aren't named, such as most elements' outer s, or in no orbital, as between the atoms. Most metals' empty p shells aren't projected on, so their neighbours' counts and shares take in part of that weight.", "These states are calculated without spin–orbit coupling, which would split Sn 5p."], "structure": {"origin_choice": 2, "cell": {"a": 4.292, "b": 5.239, "c": 4.768}, "sites": [["Cu", "4e", 0.25, 0.0011, 0.1451], ["Ni", "2a", 0.25, 0.25, 0.6673], ["Sn", "2b", 0.25, 0.75, 0.6472]], "relaxed_in": "r²SCAN", "starting_structure": "a calculated one from the Open Quantum Materials Database"}, "values": {"filled_shells": {"Cu 3d": {"electrons_per_atom": 9.8, "centre_eV": -3.32, "lower_mark_eV": -4.5, "upper_mark_eV": -2.0}, "Ni 3d": {"electrons_per_atom": 9.0, "centre_eV": -1.68, "lower_mark_eV": -3.5, "upper_mark_eV": -0.8}, "Sn 5s": {"electrons_per_atom": 1.5, "centre_eV": -8.44, "lower_mark_eV": -10.7, "upper_mark_eV": -2.6}, "Sn 5p": {"electrons_per_atom": 3.2, "centre_eV": -4.29, "lower_mark_eV": -7.2, "upper_mark_eV": -1.0}}, "states_at_the_fermi_level_per_eV_per_atom": 0.39, "mean_states_per_eV_per_atom_in_ranges_from_the_fermi_level": {"−1.5 to 0 eV": 1.11, "−0.3 to 0 eV": 0.45, "0 to 0.3 eV": 0.35, "0 to 1.5 eV": 0.28}, "shares_at_the_fermi_level_percent": {"Ni 3d": 36, "Sn 5p": 25, "Cu 3d": 13, "Sn 5s": 5, "the rest": 20}, "states_at_the_fermi_level_per_eV_per_atom_of_its_element": {"Cu 3d": 0.1, "Ni 3d": 0.55, "Sn 5s": 0.083, "Sn 5p": 0.39}}, "ground_state": {"method": "r²SCAN", "program": "our DFT code", "energy_above_hull_meV_per_atom": 88, "magnetic_order": "none"}, "notes_on_the_results": {"notes": ["Within 1.5 eV of the Fermi level the density of states, per eV and atom and averaged over about 0.1 eV, is highest (2.90) at −1.35 eV. It stays above half of that from −1.68 to −1.12 eV, which reaches beyond those 1.5 eV. Within 1.5 eV of the Fermi level it is lowest (0.18) at the upper end of that range."]}, "run_times": {"this_property": ["Our DFT code, r²SCAN single point with density of states (8 atoms, 448 k-points, 2,730-point k-mesh for the density of states): 22 s on 16 vCPUs (AMD EPYC)."]}}